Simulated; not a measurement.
{"formula": "ScHfPd4Ga2", "space_group": "P-6m2", "property": "relaxed structure and formation energy", "method": {"name": "r²SCAN", "program": "dft", "known_error": "On alloys and other crystals with few anions or none in our tests, it missed measured formation enthalpies by 0.05 eV per atom and volumes by 1.5% on average. Its competing phases and elements may have used any of our builds. Put on one zero, their energies agreed within 0.13 meV per atom in nine of ten, but about one magnetic run in fifty ended in another state."}, "notes": ["A learned potential took the relaxation's first steps, and DFT finished it. No distortion of lower symmetry was looked for, except any that an order of spins or orbitals brings, so the crystal may be unstable against one.", "The values with spin–orbit coupling rest on a further run, with no atom moved. All the others leave it out.", "The hull is built from a list of measured and predicted phases of these elements, in the same method. Most of those were relaxed by a learned potential and then loosely by DFT, which in a few left the potential's cell as it was.", "In our tests the cohesive energies of 22 transition metals missed by 0.4 eV per atom on average, and a compound carries its elements' errors in proportion.", "The states at the Fermi level are averaged over about 0.1 eV.", "A label such as Pd1 counts that element's sites, in the structure's order.", "The formation energy is relative to hcp Sc (ferromagnetic in r²SCAN, unlike the real metal; the moments lower that metal by about 40 meV per Sc atom), hcp Hf, fcc Pd (ferromagnetic in r²SCAN, unlike the real metal; the moments lower that metal by about 10 meV per Pd atom) and α-Ga.", "Our list of phases has no other structure of this formula, so none was compared."], "values": {"formation_energy_eV_per_atom": -0.812, "energy_above_hull_meV_per_atom": 26, "cohesive_energy_eV_per_atom": 4.87, "band_gap_eV": 0.0, "states_at_fermi_level_per_eV_per_atom": 0.57, "unenhanced_sommerfeld_coefficient_mJ_per_K2_per_mol_of_atoms": 1.34, "density_g_per_cm3": 9.69, "volume_Å3_per_atom": 16.9, "magnetic_order": "none", "formation_energy_with_spin_orbit_eV_per_atom": -0.811, "band_gap_with_spin_orbit_eV": 0.0, "states_at_fermi_level_with_spin_orbit_per_eV_per_atom": 0.57, "dimensions_of_bonding": 3, "is_polar": false, "nearest_neighbours_Å": {"Pd–Ga": 2.55, "Hf–Pd": 2.82, "Sc–Pd": 2.85}, "neighbours": {"Sc": "8 Pd (6 at 2.85 and 2 at 2.90 Å) and 6 Ga at 3.23 Å", "Hf": "8 Pd (6 at 2.82 and 2 at 2.85 Å) and 6 Ga at 3.30 Å", "Pd1": "3 Ga at 2.60 Å, 4 Pd (1 at 2.75 and 3 at 2.87 Å), 3 Hf at 2.82 Å and 1 Sc at 2.90 Å", "Pd2": "3 Ga at 2.55 Å, 3 Sc at 2.85 Å, 4 Pd (1 at 2.85 and 3 at 2.87 Å) and 1 Hf at 2.85 Å", "Ga": "6 Pd (3 at 2.55 and 3 at 2.60 Å), 3 Sc at 3.23 Å and 3 Hf at 3.30 Å"}, "lowest_mixture_of_other_formulas": [{"formula": "Sc4Pd7Ga6", "space_group": "Im-3m", "share_of_atoms": 0.472, "formation_energy_eV_per_atom": -0.845, "structure_is_from": "Alexandria"}, {"formula": "HfPd3", "space_group": "P6_3/mmc", "share_of_atoms": 0.278, "formation_energy_eV_per_atom": -0.881, "structure_is_from": "the Materials Project"}, {"formula": "HfPdGa", "space_group": "P2_1/m", "share_of_atoms": 0.167, "formation_energy_eV_per_atom": -0.755, "structure_is_by_analogy": true}, {"formula": "ScPd3Ga2", "space_group": "P6_3/mmc", "share_of_atoms": 0.083, "formation_energy_eV_per_atom": -0.824, "structure_is_by_analogy": true}], "energy_above_that_mixture_meV_per_atom": 26}, "structure": {"cell": {"a": 4.272, "c": 8.553}, "sites": [["Sc", "1a", 0, 0, 0], ["Hf", "1d", "1/3", "2/3", 0.5], ["Pd", "2g", 0, 0, 0.3393], ["Pd", "2h", "1/3", "2/3", 0.1666], ["Ga", "2i", "2/3", "1/3", 0.2444]], "relaxed_in": "r²SCAN", "before_relaxation": {"source": "a calculated one from the Open Quantum Materials Database", "space_group": "P-6m2", "cell": {"a": 4.313, "c": 8.589}, "sites": [["Sc", "1a", 0, 0, 0], ["Hf", "1d", "1/3", "2/3", 0.5], ["Pd", "2g", 0, 0, 0.3394], ["Pd", "2h", "1/3", "2/3", 0.1666], ["Ga", "2i", "2/3", "1/3", 0.241]]}}, "notes_on_the_results": {"notes": ["The HfPdGa in the mixture lies 5 meV per atom below a measured form, which is in space group P-62c (COD 8102958).", "No lower state came from starting with parallel spins."]}, "run_times": {"relaxation_and_ground_state": ["The learned potential PET-MAD, first guess at the structure, which DFT may not use (8 atoms): 9 s on 4 vCPUs (Intel Xeon).", "r²SCAN single point, 5 runs (8 atoms): from 7 s (81 k-points, spin-polarised) to 18 s (256 k-points, spin-polarised, light settings) on 4 vCPUs (AMD EPYC), summing to 69 s.", "r²SCAN relaxation (8 atoms, 405 k-points, 4 steps): 20 s on 4 vCPUs (AMD EPYC).", "r²SCAN single point with band energies (8 atoms, 405 k-points, bands at 147 k-points): 31 s on 4 vCPUs (AMD EPYC).", "r²SCAN single point with density of states (8 atoms, 196 k-points, 1,568-point k-mesh for the density of states): 22 s on 4 vCPUs (AMD EPYC).", "r²SCAN+SOC single point with density of states (8 atoms, 196 k-points, 1,568-point k-mesh for the density of states): 29 s on 16 vCPUs (AMD EPYC).", "Together these used 18 vCPU-minutes."]}}